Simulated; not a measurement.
{"formula": "Pb2MnCl6", "space_group": "P4_2/mnm", "property": "altermagnetism and spin splitting", "method": {"name": "r²SCAN+U+rVV10 (U = 1.7 eV on Mn)", "program": "dft", "known_error": "Its classing of a given order agreed with a second analysis for all 137 antiferromagnets in our tests, so it is as sure as the calculated order and structure."}, "notes": ["These values belong to the calculated collinear order, which may well not be the real one, and another order would have others.", "In the calculated order, spins are opposed in half of the Mn–Mn pairs at 6.47 Å and in half at 7.76 Å. The real crystal's pattern can be another.", "The values leave out spin–orbit coupling.", "The remaining notes are on the crystal's structure and ground state.", "In our tests on five chlorides and bromides, the gap in r²SCAN with a U was up to 1.5 eV too narrow.", "With spin–orbit coupling a gap in r²SCAN+U+rVV10 is usually too narrow, so it needn't be nearer the real one than the gap without.", "r²SCAN+U+rVV10 can choose the wrong magnetic order, or give one to a crystal that really has none."], "caution": "The crystal's structure or ground state is in some doubt; see the notes after the results.", "structure": {"cell": {"a": 6.467, "c": 12.533}, "sites": [["Pb", "4e", 0, 0, 0.3342], ["Mn", "2a", 0, 0, 0], ["Cl", "4f", 0.2799, 0.2799, 0], ["Cl", "8j", 0.3125, 0.3125, 0.3506]], "relaxed_in": "r²SCAN+U+rVV10 (U = 1.7 eV on Mn)", "starting_structure": "a calculated one from the Alexandria database"}, "values": {"is_altermagnet": false, "largest_spin_moment_within_a_sphere_μB": 4.5, "best_other_order_less_best_altermagnet_meV_per_magnetic_atom": -0.6}, "ground_state": {"method": "r²SCAN+U+rVV10", "program": "dft", "energy_above_hull_meV_per_atom": 70, "magnetic_order": "antiferromagnetic"}, "notes_on_the_results": {"notes": ["It isn't an altermagnet, since a translation takes one spin's atoms to the other's, which makes the two spins' bands the same at every k-point. Of the orders that were searched, the best altermagnet lies 0.6 meV per Mn higher.", "The remaining notes are on the crystal's structure and ground state.", "The ground state's band edges weren't searched for again with spin–orbit coupling, so its gap with that may be too wide."]}}